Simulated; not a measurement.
{"material": "amorphous Sc₂Ti₂O₇ on GaN", "family": "amorphous insulators on GaN and silicon carbide", "design": {"channel": "GaN", "host": "Ti", "guest": "Sc", "share": 0.5, "nitrogen": 0}, "what": "one periodic stack of amorphous Sc₂Ti₂O₇ and GaN(0001), with two interfaces", "formula": "Ga120Sc20Ti20H18N120O79", "method": "Quenched from the melt with the learned potential PET-MAD, and partly relaxed in r²SCAN with the channel's inner planes held. The barriers use this stack's line-up, HSE06 edges for the channel, and dielectric-dependent PBE0 edges for the vibrating glass. The channel is two mirrored halves, whose backs are capped with hydrogen and face each other across a gap.", "check_against_measurements": {"summary": "Barriers for holes were compared with 18 photoemission values from three groups, mostly of simple oxides on GaN. A change of insulator within one group's values was 0.63 eV off, against 1.03 eV for predicting no change, but among the metal oxides alone it was hardly better than predicting no change. Barriers for electrons failed the same check (1.6 eV off, no better than no change), and oxynitrides, the interface's own dipole and the other properties are unchecked.", "properties": {"barrier for holes": {"bar": "missed, with an error in a change of 0.63 eV, where 0.5 was allowed and predicting no change gives 1.03", "least_change_taken_as_resolved": "0.65 eV"}}, "failed": {"barrier for electrons": "an error in a change of 1.63 eV, against a bar of 0.50 and 1.60 for predicting no change"}}, "known_limit": "Against 12 measured cases on GaN and SiC, ten of this method's conduction edges were within about 0.8 eV, as often high as low. MgO's was about 3 eV too low, and that of an oxide of Al and Ti 1.5 eV too high. So a change in the barrier for electrons between insulators was no better than predicting none.", "caveats": ["By our own rule, a cell is partly crystallised if its cations' strongest Bragg peak is over half a perfect crystal's. Glassy ones have 0.15 to 0.4 of it, and some lie between.", "The hybrid's gaps of these glasses can miss those of real films by about 2 eV either way. Silica's is 9.9 eV against a measured 8.9 (Afanas'ev and Stesmans, 2000), and MgO's barriers on GaN are 2.3 eV for holes and 0.1 for electrons, against a measured 1.2 and 2.8 (Supardan and colleagues, 2019)."], "against_photoemission": "This very pair wasn't compared. In the check's TiO₂ on GaN, the insulator's conduction edge over the channel's valence edge is 0.53 eV above one group's measured value, and the barrier for holes is 0.34 eV above one group's measured value. This design may miss by another amount.", "quench_ps": 13.8, "partly_crystallised": false, "strongest_bragg_peak_of_the_cations": 0.253, "barriers_ev": {"electrons": 0.991, "holes": 0.938}, "r2scan_gap_at_one_k_point_ev": 2.386, "largest_force_left_ev_angstrom": 0.083, "structure_from_learned_potential": {"lattice_angstrom": [[9.567, 5.524, 0.0], [-9.567, 5.524, 0.0], [0.0, 0.0, 45.281]], "sites_fractional": [["Ga", 0.999, 0.5046, 0.6197], ["Ga", 0.1686, 0.8352, 0.6181], ["Ga", 0.0021, 0.0057, 0.6175], ["Ga", 0.1662, 0.3359, 0.6219], ["Ga", 0.3318, 0.6669, 0.6193], ["Ga", 0.3305, 0.1668, 0.621], ["Ga", 0.496, 0.5009, 0.6216], ["Ga", 0.6665, 0.8358, 0.6169], ["Ga", 0.502, 0.9997, 0.6197], ["Ga", 0.6613, 0.3336, 0.6207], ["Ga", 0.8273, 0.6646, 0.6144], ["Ga", 0.8333, 0.1701, 0.6209], ["N", 0.1655, 0.667, 0.6048], ["N", 0.3367, 0.0042, 0.6058], ["N", 0.169, 0.1721, 0.6054], ["N", 0.3303, 0.5, 0.6059], ["N", 0.4967, 0.8321, 0.6049], ["N", 0.4955, 0.3341, 0.6064], ["N", 0.6576, 0.6651, 0.6038], ["N", 0.835, 0.006, 0.6044], ["N", 0.6665, 0.1695, 0.6062], ["N", 0.8305, 0.4963, 0.6048], ["N", 0.001, 0.8353, 0.6047], ["N", 0.9997, 0.3366, 0.6072], ["Ga", 0.1665, 0.6662, 0.562], ["Ga", 0.3345, 0.0015, 0.5625], ["Ga", 0.168, 0.1684, 0.5624], ["Ga", 0.3331, 0.4996, 0.5629], ["Ga", 0.499, 0.8329, 0.562], ["Ga", 0.4994, 0.3337, 0.5631], ["Ga", 0.6638, 0.6657, 0.5614], ["Ga", 0.8338, 0.0015, 0.5618], ["Ga", 0.667, 0.1673, 0.5628], ["Ga", 0.833, 0.4981, 0.5619], ["Ga", 0.0009, 0.8342, 0.5616], ["Ga", 0.0003, 0.3335, 0.5632], ["N", 0.0, 0.5, 0.5481], ["N", 0.1667, 0.8333, 0.5481], ["N", 0.0, 0.0, 0.5481], ["N", 0.1667, 0.3333, 0.5481], ["N", 0.3333, 0.6667, 0.5481], ["N", 0.3333, 0.1667, 0.5481], ["N", 0.5, 0.5, 0.5481], ["N", 0.6667, 0.8333, 0.5481], ["N", 0.5, 0.0, 0.5481], ["N", 0.6667, 0.3333, 0.5481], ["N", 0.8333, 0.6667, 0.5481], ["N", 0.8333, 0.1667, 0.5481], ["Ga", 0.0, 0.5, 0.5049], ["Ga", 0.1667, 0.8333, 0.5049], ["Ga", 0.0, 0.0, 0.5049], ["Ga", 0.1667, 0.3333, 0.5049], ["Ga", 0.3333, 0.6667, 0.5049], ["Ga", 0.3333, 0.1667, 0.5049], ["Ga", 0.5, 0.5, 0.5049], ["Ga", 0.6667, 0.8333, 0.5049], ["Ga", 0.5, 0.0, 0.5049], ["Ga", 0.6667, 0.3333, 0.5049], ["Ga", 0.8333, 0.6667, 0.5049], ["Ga", 0.8333, 0.1667, 0.5049], ["N", 0.1667, 0.6667, 0.4908], ["N", 0.3333, 1.0, 0.4908], ["N", 0.1667, 0.1667, 0.4908], ["N", 0.3333, 0.5, 0.4908], ["N", 0.5, 0.8333, 0.4908], ["N", 0.5, 0.3333, 0.4908], ["N", 0.6667, 0.6667, 0.4908], ["N", 0.8333, 1.0, 0.4908], ["N", 0.6667, 0.1667, 0.4908], ["N", 0.8333, 0.5, 0.4908], ["N", 0.0, 0.8333, 0.4908], ["N", 1.0, 0.3333, 0.4908], ["Ga", 0.1667, 0.6667, 0.4476], ["Ga", 0.3333, 1.0, 0.4476], ["Ga", 0.1667, 0.1667, 0.4476], ["Ga", 0.3333, 0.5, 0.4476], ["Ga", 0.5, 0.8333, 0.4476], ["Ga", 0.5, 0.3333, 0.4476], ["Ga", 0.6667, 0.6667, 0.4476], ["Ga", 0.8333, 1.0, 0.4476], ["Ga", 0.6667, 0.1667, 0.4476], ["Ga", 0.8333, 0.5, 0.4476], ["Ga", 0.0, 0.8333, 0.4476], ["Ga", 1.0, 0.3333, 0.4476], ["N", 0.0, 0.5, 0.4334], ["N", 0.1667, 0.8333, 0.4334], ["N", 0.0, 0.0, 0.4334], ["N", 0.1667, 0.3333, 0.4334], ["N", 0.3333, 0.6667, 0.4334], ["N", 0.3333, 0.1667, 0.4334], ["N", 0.5, 0.5, 0.4334], ["N", 0.6667, 0.8333, 0.4334], ["N", 0.5, 0.0, 0.4334], ["N", 0.6667, 0.3333, 0.4334], ["N", 0.8333, 0.6667, 0.4334], ["N", 0.8333, 0.1667, 0.4334], ["Ga", 0.0, 0.5, 0.3902], ["Ga", 0.1667, 0.8333, 0.3902], ["Ga", 0.0, 0.0, 0.3902], ["Ga", 0.1667, 0.3333, 0.3902], ["Ga", 0.3333, 0.6667, 0.3902], ["Ga", 0.3333, 0.1667, 0.3902], ["Ga", 0.5, 0.5, 0.3902], ["Ga", 0.6667, 0.8333, 0.3902], ["Ga", 0.5, 0.0, 0.3902], ["Ga", 0.6667, 0.3333, 0.3902], ["Ga", 0.8333, 0.6667, 0.3902], ["Ga", 0.8333, 0.1667, 0.3902], ["N", 0.1667, 0.6667, 0.3761], ["N", 0.3333, 1.0, 0.3761], ["N", 0.1667, 0.1667, 0.3761], ["N", 0.3333, 0.5, 0.3761], ["N", 0.5, 0.8333, 0.3761], ["N", 0.5, 0.3333, 0.3761], ["N", 0.6667, 0.6667, 0.3761], ["N", 0.8333, 1.0, 0.3761], ["N", 0.6667, 0.1667, 0.3761], ["N", 0.8333, 0.5, 0.3761], ["N", 0.0, 0.8333, 0.3761], ["N", 1.0, 0.3333, 0.3761], ["H", 0.3333, 1.0, 0.3535], ["H", 0.1667, 0.1667, 0.3535], ["H", 0.3333, 0.5, 0.3535], ["H", 0.5, 0.8333, 0.3535], ["H", 0.6667, 0.6667, 0.3535], ["H", 0.6667, 0.1667, 0.3535], ["H", 0.8333, 0.5, 0.3535], ["H", 0.0, 0.8333, 0.3535], ["H", 1.0, 0.3333, 0.3535], ["Ga", 0.9999, 0.4984, 0.0005], ["Ga", 0.1692, 0.835, 0.0012], ["Ga", 0.0065, 0.0052, 0.0001], ["Ga", 0.1708, 0.3333, 0.9998], ["Ga", 0.3353, 0.6675, 0.0021], ["Ga", 0.3372, 0.1679, 0.0022], ["Ga", 0.5047, 0.5013, 0.001], ["Ga", 0.6688, 0.8372, 0.9993], ["Ga", 0.5038, 0.0006, 0.9979], ["Ga", 0.6687, 0.333, 0.0015], ["Ga", 0.8337, 0.6684, 0.0001], ["Ga", 0.8349, 0.1689, 0.0], ["N", 0.1659, 0.6657, 0.0148], ["N", 0.3383, 0.0005, 0.0144], ["N", 0.1701, 0.168, 0.0151], ["N", 0.3367, 0.4997, 0.0146], ["N", 0.5026, 0.8356, 0.014], ["N", 0.5031, 0.3345, 0.0149], ["N", 0.6686, 0.6708, 0.0144], ["N", 0.8381, 0.0035, 0.0138], ["N", 0.6669, 0.1662, 0.0144], ["N", 0.8352, 0.5026, 0.0145], ["N", 0.0008, 0.8348, 0.0137], ["N", 0.0037, 0.3333, 0.0138], ["Ga", 0.1663, 0.6663, 0.0576], ["Ga", 0.3348, 0.9999, 0.0574], ["Ga", 0.1667, 0.1668, 0.0578], ["Ga", 0.3337, 0.4995, 0.0575], ["Ga", 0.5009, 0.8344, 0.0571], ["Ga", 0.5005, 0.3337, 0.0579], ["Ga", 0.667, 0.6677, 0.0573], ["Ga", 0.8341, 0.0005, 0.057], ["Ga", 0.6662, 0.166, 0.0573], ["Ga", 0.8338, 0.5007, 0.0575], ["Ga", 1.0, 0.8336, 0.0572], ["Ga", 0.0006, 0.3331, 0.0572], ["N", 0.0, 0.5, 0.0715], ["N", 0.1667, 0.8333, 0.0715], ["N", 0.0, 0.0, 0.0715], ["N", 0.1667, 0.3333, 0.0715], ["N", 0.3333, 0.6667, 0.0715], ["N", 0.3333, 0.1667, 0.0715], ["N", 0.5, 0.5, 0.0715], ["N", 0.6667, 0.8333, 0.0715], ["N", 0.5, 0.0, 0.0715], ["N", 0.6667, 0.3333, 0.0715], ["N", 0.8333, 0.6667, 0.0715], ["N", 0.8333, 0.1667, 0.0715], ["Ga", 0.0, 0.5, 0.1147], ["Ga", 0.1667, 0.8333, 0.1147], ["Ga", 0.0, 0.0, 0.1147], ["Ga", 0.1667, 0.3333, 0.1147], ["Ga", 0.3333, 0.6667, 0.1147], ["Ga", 0.3333, 0.1667, 0.1147], ["Ga", 0.5, 0.5, 0.1147], ["Ga", 0.6667, 0.8333, 0.1147], ["Ga", 0.5, 0.0, 0.1147], ["Ga", 0.6667, 0.3333, 0.1147], ["Ga", 0.8333, 0.6667, 0.1147], ["Ga", 0.8333, 0.1667, 0.1147], ["N", 0.1667, 0.6667, 0.1289], ["N", 0.3333, 1.0, 0.1289], ["N", 0.1667, 0.1667, 0.1289], ["N", 0.3333, 0.5, 0.1289], ["N", 0.5, 0.8333, 0.1289], ["N", 0.5, 0.3333, 0.1289], ["N", 0.6667, 0.6667, 0.1289], ["N", 0.8333, 1.0, 0.1289], ["N", 0.6667, 0.1667, 0.1289], ["N", 0.8333, 0.5, 0.1289], ["N", 0.0, 0.8333, 0.1289], ["N", 1.0, 0.3333, 0.1289], ["Ga", 0.1667, 0.6667, 0.1721], ["Ga", 0.3333, 1.0, 0.1721], ["Ga", 0.1667, 0.1667, 0.1721], ["Ga", 0.3333, 0.5, 0.1721], ["Ga", 0.5, 0.8333, 0.1721], ["Ga", 0.5, 0.3333, 0.1721], ["Ga", 0.6667, 0.6667, 0.1721], ["Ga", 0.8333, 1.0, 0.1721], ["Ga", 0.6667, 0.1667, 0.1721], ["Ga", 0.8333, 0.5, 0.1721], ["Ga", 0.0, 0.8333, 0.1721], ["Ga", 1.0, 0.3333, 0.1721], ["N", 0.0, 0.5, 0.1862], ["N", 0.1667, 0.8333, 0.1862], ["N", 0.0, 0.0, 0.1862], ["N", 0.1667, 0.3333, 0.1862], ["N", 0.3333, 0.6667, 0.1862], ["N", 0.3333, 0.1667, 0.1862], ["N", 0.5, 0.5, 0.1862], ["N", 0.6667, 0.8333, 0.1862], ["N", 0.5, 0.0, 0.1862], ["N", 0.6667, 0.3333, 0.1862], ["N", 0.8333, 0.6667, 0.1862], ["N", 0.8333, 0.1667, 0.1862], ["Ga", 0.0, 0.5, 0.2294], ["Ga", 0.1667, 0.8333, 0.2294], ["Ga", 0.0, 0.0, 0.2294], ["Ga", 0.1667, 0.3333, 0.2294], ["Ga", 0.3333, 0.6667, 0.2294], ["Ga", 0.3333, 0.1667, 0.2294], ["Ga", 0.5, 0.5, 0.2294], ["Ga", 0.6667, 0.8333, 0.2294], ["Ga", 0.5, 0.0, 0.2294], ["Ga", 0.6667, 0.3333, 0.2294], ["Ga", 0.8333, 0.6667, 0.2294], ["Ga", 0.8333, 0.1667, 0.2294], ["N", 0.1667, 0.6667, 0.2436], ["N", 0.3333, 1.0, 0.2436], ["N", 0.1667, 0.1667, 0.2436], ["N", 0.3333, 0.5, 0.2436], ["N", 0.5, 0.8333, 0.2436], ["N", 0.5, 0.3333, 0.2436], ["N", 0.6667, 0.6667, 0.2436], ["N", 0.8333, 1.0, 0.2436], ["N", 0.6667, 0.1667, 0.2436], ["N", 0.8333, 0.5, 0.2436], ["N", 0.0, 0.8333, 0.2436], ["N", 1.0, 0.3333, 0.2436], ["H", 0.3333, 1.0, 0.2661], ["H", 0.1667, 0.1667, 0.2661], ["H", 0.3333, 0.5, 0.2661], ["H", 0.5, 0.8333, 0.2661], ["H", 0.6667, 0.6667, 0.2661], ["H", 0.6667, 0.1667, 0.2661], ["H", 0.8333, 0.5, 0.2661], ["H", 0.0, 0.8333, 0.2661], ["H", 1.0, 0.3333, 0.2661], ["O", 0.3307, 0.1527, 0.9613], ["Sc", 0.3512, 0.5029, 0.9397], ["O", 0.7673, 0.4925, 0.7948], ["O", 0.3123, 0.6473, 0.6607], ["O", 0.3137, 0.1483, 0.6629], ["O", 0.0034, 0.6459, 0.8245], ["O", 0.1576, 0.0011, 0.7094], ["O", 0.8089, 0.6699, 0.9588], ["O", 0.6996, 0.1806, 0.9111], ["O", 0.1849, 0.274, 0.7791], ["O", 0.9765, 0.9385, 0.749], ["O", 0.6157, 0.9463, 0.8034], ["Ti", 0.9193, 0.6841, 0.7927], ["Sc", 0.1683, 0.6592, 0.94], ["Ti", 0.7375, 0.8886, 0.8793], ["O", 0.2231, 0.5557, 0.9102], ["O", 0.1839, 0.8317, 0.9609], ["O", 0.4956, 0.3334, 0.8023], ["Sc", 0.1387, 0.1644, 0.6874], ["Sc", 0.8494, 0.8623, 0.9371], ["O", 0.0208, 0.9995, 0.8137], ["Sc", 0.9579, 0.3277, 0.7051], ["O", 0.5862, 0.5161, 0.8513], ["Ti", 0.1721, 0.655, 0.6817], ["O", 0.6817, 0.355, 0.9605], ["O", 0.6209, 0.1233, 0.8456], ["Sc", 0.6038, 0.5544, 0.8055], ["Ti", 0.0264, 0.3116, 0.7822], ["Sc", 0.8112, 0.5199, 0.6816], ["O", 0.8872, 0.6537, 0.7511], ["Ti", 0.6849, 0.0032, 0.6783], ["O", 0.1372, 0.4916, 0.8064], ["Sc", 0.8032, 0.2134, 0.8705], ["O", 0.3152, 0.3346, 0.7094], ["O", 0.2175, 0.0563, 0.9121], ["O", 0.6601, 0.2318, 0.7678], ["O", 0.2675, 0.0878, 0.7705], ["O", 0.0297, 0.0174, 0.9584], ["O", 0.8205, 0.3917, 0.714], ["Ti", 0.5705, 0.1255, 0.7358], ["O", 0.4874, 0.6209, 0.9042], ["O", 0.5125, 0.001, 0.9566], ["O", 0.5371, 0.9841, 0.6594], ["O", 0.5882, 0.9011, 0.8987], ["Sc", 0.6301, 0.6646, 0.7291], ["O", 0.826, 0.4941, 0.9149], ["O", 0.3317, 0.7827, 0.7964], ["O", 0.6991, 0.8639, 0.6568], ["O", 0.1577, 0.508, 0.7031], ["O", 0.2078, 0.8349, 0.6579], ["Sc", 0.7191, 0.4418, 0.7475], ["Sc", 0.7525, 0.5414, 0.8767], ["O", 0.0055, 0.3735, 0.8556], ["Sc", 0.3924, 0.7361, 0.8908], ["O", 0.7946, 0.6548, 0.6534], ["O", 0.292, 0.8186, 0.911], ["Sc", 0.6423, 0.2779, 0.8109], ["Ti", 0.8486, 0.3428, 0.9338], ["O", 0.3195, 0.5141, 0.8562], ["O", 0.2883, 0.3423, 0.9042], ["O", 0.8248, 0.1668, 0.6627], ["Ti", 0.3319, 0.4934, 0.6888], ["Ti", 0.0456, 0.8127, 0.731], ["O", 0.9733, 0.1453, 0.7135], ["Sc", 0.4908, 0.3214, 0.69], ["O", 0.6922, 0.8724, 0.9592], ["Ti", 0.0882, 0.0742, 0.78], ["O", 0.6482, 0.3502, 0.6609], ["Sc", 0.8031, 0.9365, 0.815], ["Sc", 0.5018, 0.8123, 0.7715], ["O", 0.9603, 0.3229, 0.9089], ["Sc", 0.3319, 0.9822, 0.9353], ["Ti", 0.1971, 0.1587, 0.9385], ["O", 0.0014, 0.5374, 0.6615], ["O", 0.6908, 0.0641, 0.7194], ["Ti", 0.4504, 0.4805, 0.8798], ["O", 0.6673, 0.7992, 0.8458], ["O", 0.112, 0.8147, 0.7742], ["O", 0.8375, 0.0543, 0.856], ["O", 0.6859, 0.8383, 0.7595], ["O", 0.8123, 0.1831, 0.96], ["O", 0.5186, 0.4983, 0.9598], ["Ti", 0.3123, 0.6231, 0.8202], ["O", 0.9136, 0.102, 0.777], ["O", 0.784, 0.4008, 0.8516], ["Ti", 0.3, 0.9377, 0.7807], ["O", 0.1614, 0.3299, 0.663], ["O", 0.4572, 0.4792, 0.6623], ["O", 0.5841, 0.4491, 0.9044], ["O", 0.4466, 0.6287, 0.7151], ["O", 0.2001, 0.3251, 0.9596], ["O", 0.0119, 0.0081, 0.6581], ["Ti", 0.281, 0.9773, 0.6874], ["Ti", 0.6793, 0.4959, 0.9406], ["O", 0.4416, 0.9588, 0.754], ["O", 0.5173, 0.2788, 0.7343], ["O", 0.7672, 0.8627, 0.7084], ["O", 0.8013, 0.7414, 0.8051], ["O", 0.4057, 0.0389, 0.8126], ["O", 0.9933, 0.4892, 0.9595], ["O", 0.9438, 0.7323, 0.699], ["O", 0.0052, 0.3625, 0.7486], ["O", 0.6615, 0.5183, 0.7078], ["O", 0.8711, 0.3097, 0.8038], ["Sc", 0.1417, 0.3898, 0.8857], ["O", 0.4534, 0.088, 0.7012], ["Ti", 0.496, 0.9556, 0.8295], ["Ti", 0.954, 0.4595, 0.8282], ["Ti", 0.8469, 0.9955, 0.7388], ["O", 0.5675, 0.519, 0.7613], ["O", 0.2019, 0.7946, 0.7125], ["O", 0.8359, 0.017, 0.9155], ["Ti", 0.685, 0.0254, 0.9331], ["Sc", 0.3917, 0.3099, 0.7645], ["O", 0.4491, 0.6272, 0.7987], ["Sc", 0.8603, 0.8314, 0.6744], ["O", 0.3199, 0.6453, 0.9619], ["O", 0.8003, 0.7679, 0.8965], ["O", 0.3829, 0.7827, 0.8491]]}, "structure_after_r2scan": {"lattice_angstrom": [[9.567, 5.524, 0.0], [-9.567, 5.524, 0.0], [0.0, 0.0, 45.281]], "sites_fractional": [["Ga", 0.9977, 0.5032, 0.6195], ["Ga", 0.1677, 0.833, 0.618], ["Ga", 0.0009, 0.0036, 0.6176], ["Ga", 0.165, 0.3338, 0.6219], ["Ga", 0.3305, 0.6651, 0.6196], ["Ga", 0.3294, 0.1647, 0.6216], ["Ga", 0.4946, 0.4992, 0.6217], ["Ga", 0.6658, 0.8351, 0.6174], ["Ga", 0.5017, 0.9994, 0.6191], ["Ga", 0.66, 0.3322, 0.6207], ["Ga", 0.8264, 0.6633, 0.6148], ["Ga", 0.8329, 0.1695, 0.6207], ["N", 0.165, 0.6653, 0.6047], ["N", 0.3355, 0.0026, 0.6058], ["N", 0.1682, 0.1701, 0.6056], ["N", 0.3294, 0.4987, 0.606], ["N", 0.496, 0.8306, 0.605], ["N", 0.4941, 0.3327, 0.6065], ["N", 0.6569, 0.6645, 0.6041], ["N", 0.834, 0.0048, 0.6045], ["N", 0.6665, 0.1692, 0.6059], ["N", 0.8294, 0.4954, 0.6048], ["N", 1.0, 0.8334, 0.6048], ["N", 0.9992, 0.3357, 0.607], ["Ga", 0.1666, 0.6661, 0.562], ["Ga", 0.3344, 0.0015, 0.5625], ["Ga", 0.168, 0.1682, 0.5626], ["Ga", 0.333, 0.4995, 0.563], ["Ga", 0.4989, 0.8326, 0.5621], ["Ga", 0.499, 0.3334, 0.5632], ["Ga", 0.6636, 0.6657, 0.5617], ["Ga", 0.8336, 0.0013, 0.5619], ["Ga", 0.6672, 0.1675, 0.5628], ["Ga", 0.8328, 0.498, 0.562], ["Ga", 0.0007, 0.8339, 0.5617], ["Ga", 0.0003, 0.3334, 0.5632], ["N", 0.0, 0.5, 0.5481], ["N", 0.1667, 0.8333, 0.5481], ["N", 0.0, 0.0, 0.5481], ["N", 0.1667, 0.3333, 0.5481], ["N", 0.3333, 0.6667, 0.5481], ["N", 0.3333, 0.1667, 0.5481], ["N", 0.5, 0.5, 0.5481], ["N", 0.6667, 0.8333, 0.5481], ["N", 0.5, 0.0, 0.5481], ["N", 0.6667, 0.3333, 0.5481], ["N", 0.8333, 0.6667, 0.5481], ["N", 0.8333, 0.1667, 0.5481], ["Ga", 0.0, 0.5, 0.5049], ["Ga", 0.1667, 0.8333, 0.5049], ["Ga", 0.0, 0.0, 0.5049], ["Ga", 0.1667, 0.3333, 0.5049], ["Ga", 0.3333, 0.6667, 0.5049], ["Ga", 0.3333, 0.1667, 0.5049], ["Ga", 0.5, 0.5, 0.5049], ["Ga", 0.6667, 0.8333, 0.5049], ["Ga", 0.5, 0.0, 0.5049], ["Ga", 0.6667, 0.3333, 0.5049], ["Ga", 0.8333, 0.6667, 0.5049], ["Ga", 0.8333, 0.1667, 0.5049], ["N", 0.1667, 0.6667, 0.4908], ["N", 0.3333, 1.0, 0.4908], ["N", 0.1667, 0.1667, 0.4908], ["N", 0.3333, 0.5, 0.4908], ["N", 0.5, 0.8333, 0.4908], ["N", 0.5, 0.3333, 0.4908], ["N", 0.6667, 0.6667, 0.4908], ["N", 0.8333, 1.0, 0.4908], ["N", 0.6667, 0.1667, 0.4908], ["N", 0.8333, 0.5, 0.4908], ["N", 0.0, 0.8333, 0.4908], ["N", 1.0, 0.3333, 0.4908], ["Ga", 0.1667, 0.6667, 0.4476], ["Ga", 0.3333, 1.0, 0.4476], ["Ga", 0.1667, 0.1667, 0.4476], ["Ga", 0.3333, 0.5, 0.4476], ["Ga", 0.5, 0.8333, 0.4476], ["Ga", 0.5, 0.3333, 0.4476], ["Ga", 0.6667, 0.6667, 0.4476], ["Ga", 0.8333, 1.0, 0.4476], ["Ga", 0.6667, 0.1667, 0.4476], ["Ga", 0.8333, 0.5, 0.4476], ["Ga", 0.0, 0.8333, 0.4476], ["Ga", 1.0, 0.3333, 0.4476], ["N", 0.0, 0.5, 0.4334], ["N", 0.1667, 0.8333, 0.4334], ["N", 0.0, 0.0, 0.4334], ["N", 0.1667, 0.3333, 0.4334], ["N", 0.3333, 0.6667, 0.4334], ["N", 0.3333, 0.1667, 0.4334], ["N", 0.5, 0.5, 0.4334], ["N", 0.6667, 0.8333, 0.4334], ["N", 0.5, 0.0, 0.4334], ["N", 0.6667, 0.3333, 0.4334], ["N", 0.8333, 0.6667, 0.4334], ["N", 0.8333, 0.1667, 0.4334], ["Ga", 0.0, 0.5, 0.3902], ["Ga", 0.1667, 0.8333, 0.3902], ["Ga", 0.0, 0.0, 0.3902], ["Ga", 0.1667, 0.3333, 0.3902], ["Ga", 0.3333, 0.6667, 0.3902], ["Ga", 0.3333, 0.1667, 0.3902], ["Ga", 0.5, 0.5, 0.3902], ["Ga", 0.6667, 0.8333, 0.3902], ["Ga", 0.5, 0.0, 0.3902], ["Ga", 0.6667, 0.3333, 0.3902], ["Ga", 0.8333, 0.6667, 0.3902], ["Ga", 0.8333, 0.1667, 0.3902], ["N", 0.1667, 0.6667, 0.3761], ["N", 0.3333, 1.0, 0.3761], ["N", 0.1667, 0.1667, 0.3761], ["N", 0.3333, 0.5, 0.3761], ["N", 0.5, 0.8333, 0.3761], ["N", 0.5, 0.3333, 0.3761], ["N", 0.6667, 0.6667, 0.3761], ["N", 0.8333, 1.0, 0.3761], ["N", 0.6667, 0.1667, 0.3761], ["N", 0.8333, 0.5, 0.3761], ["N", 0.0, 0.8333, 0.3761], ["N", 1.0, 0.3333, 0.3761], ["H", 0.3333, 1.0, 0.3535], ["H", 0.1667, 0.1667, 0.3535], ["H", 0.3333, 0.5, 0.3535], ["H", 0.5, 0.8333, 0.3535], ["H", 0.6667, 0.6667, 0.3535], ["H", 0.6667, 0.1667, 0.3535], ["H", 0.8333, 0.5, 0.3535], ["H", 0.0, 0.8333, 0.3535], ["H", 1.0, 0.3333, 0.3535], ["Ga", 0.9994, 0.4967, 0.0002], ["Ga", 0.1689, 0.833, 0.0009], ["Ga", 0.006, 0.004, 0.9999], ["Ga", 0.1706, 0.3314, 0.9998], ["Ga", 0.335, 0.6657, 0.0017], ["Ga", 0.3368, 0.1661, 0.0018], ["Ga", 0.5048, 0.5002, 0.0009], ["Ga", 0.6688, 0.8358, 0.9993], ["Ga", 0.5033, 0.999, 0.9978], ["Ga", 0.6682, 0.3318, 0.0016], ["Ga", 0.8335, 0.667, 0.9999], ["Ga", 0.8344, 0.1672, 0.9999], ["N", 0.1658, 0.664, 0.0146], ["N", 0.3378, 0.999, 0.0142], ["N", 0.1702, 0.1662, 0.015], ["N", 0.3367, 0.4984, 0.0145], ["N", 0.5023, 0.8341, 0.0139], ["N", 0.5025, 0.333, 0.0148], ["N", 0.6688, 0.6697, 0.0143], ["N", 0.8379, 0.0024, 0.0137], ["N", 0.6666, 0.165, 0.0143], ["N", 0.835, 0.5014, 0.0144], ["N", 0.0009, 0.8337, 0.0135], ["N", 0.0034, 0.3318, 0.0137], ["Ga", 0.1662, 0.6661, 0.0574], ["Ga", 0.3347, 0.9998, 0.0572], ["Ga", 0.1668, 0.1666, 0.0576], ["Ga", 0.3336, 0.4994, 0.0574], ["Ga", 0.5007, 0.8342, 0.057], ["Ga", 0.5003, 0.3334, 0.0577], ["Ga", 0.6669, 0.6675, 0.0572], ["Ga", 0.8341, 0.0005, 0.0569], ["Ga", 0.6661, 0.1658, 0.0572], ["Ga", 0.8339, 0.5007, 0.0574], ["Ga", 0.9999, 0.8334, 0.057], ["Ga", 0.0006, 0.333, 0.057], ["N", 0.0, 0.5, 0.0715], ["N", 0.1667, 0.8333, 0.0715], ["N", 0.0, 0.0, 0.0715], ["N", 0.1667, 0.3333, 0.0715], ["N", 0.3333, 0.6667, 0.0715], ["N", 0.3333, 0.1667, 0.0715], ["N", 0.5, 0.5, 0.0715], ["N", 0.6667, 0.8333, 0.0715], ["N", 0.5, 0.0, 0.0715], ["N", 0.6667, 0.3333, 0.0715], ["N", 0.8333, 0.6667, 0.0715], ["N", 0.8333, 0.1667, 0.0715], ["Ga", 0.0, 0.5, 0.1147], ["Ga", 0.1667, 0.8333, 0.1147], ["Ga", 0.0, 0.0, 0.1147], ["Ga", 0.1667, 0.3333, 0.1147], ["Ga", 0.3333, 0.6667, 0.1147], ["Ga", 0.3333, 0.1667, 0.1147], ["Ga", 0.5, 0.5, 0.1147], ["Ga", 0.6667, 0.8333, 0.1147], ["Ga", 0.5, 0.0, 0.1147], ["Ga", 0.6667, 0.3333, 0.1147], ["Ga", 0.8333, 0.6667, 0.1147], ["Ga", 0.8333, 0.1667, 0.1147], ["N", 0.1667, 0.6667, 0.1289], ["N", 0.3333, 1.0, 0.1289], ["N", 0.1667, 0.1667, 0.1289], ["N", 0.3333, 0.5, 0.1289], ["N", 0.5, 0.8333, 0.1289], ["N", 0.5, 0.3333, 0.1289], ["N", 0.6667, 0.6667, 0.1289], ["N", 0.8333, 1.0, 0.1289], ["N", 0.6667, 0.1667, 0.1289], ["N", 0.8333, 0.5, 0.1289], ["N", 0.0, 0.8333, 0.1289], ["N", 1.0, 0.3333, 0.1289], ["Ga", 0.1667, 0.6667, 0.1721], ["Ga", 0.3333, 1.0, 0.1721], ["Ga", 0.1667, 0.1667, 0.1721], ["Ga", 0.3333, 0.5, 0.1721], ["Ga", 0.5, 0.8333, 0.1721], ["Ga", 0.5, 0.3333, 0.1721], ["Ga", 0.6667, 0.6667, 0.1721], ["Ga", 0.8333, 1.0, 0.1721], ["Ga", 0.6667, 0.1667, 0.1721], ["Ga", 0.8333, 0.5, 0.1721], ["Ga", 0.0, 0.8333, 0.1721], ["Ga", 1.0, 0.3333, 0.1721], ["N", 0.0, 0.5, 0.1862], ["N", 0.1667, 0.8333, 0.1862], ["N", 0.0, 0.0, 0.1862], ["N", 0.1667, 0.3333, 0.1862], ["N", 0.3333, 0.6667, 0.1862], ["N", 0.3333, 0.1667, 0.1862], ["N", 0.5, 0.5, 0.1862], ["N", 0.6667, 0.8333, 0.1862], ["N", 0.5, 0.0, 0.1862], ["N", 0.6667, 0.3333, 0.1862], ["N", 0.8333, 0.6667, 0.1862], ["N", 0.8333, 0.1667, 0.1862], ["Ga", 0.0, 0.5, 0.2294], ["Ga", 0.1667, 0.8333, 0.2294], ["Ga", 0.0, 0.0, 0.2294], ["Ga", 0.1667, 0.3333, 0.2294], ["Ga", 0.3333, 0.6667, 0.2294], ["Ga", 0.3333, 0.1667, 0.2294], ["Ga", 0.5, 0.5, 0.2294], ["Ga", 0.6667, 0.8333, 0.2294], ["Ga", 0.5, 0.0, 0.2294], ["Ga", 0.6667, 0.3333, 0.2294], ["Ga", 0.8333, 0.6667, 0.2294], ["Ga", 0.8333, 0.1667, 0.2294], ["N", 0.1667, 0.6667, 0.2436], ["N", 0.3333, 1.0, 0.2436], ["N", 0.1667, 0.1667, 0.2436], ["N", 0.3333, 0.5, 0.2436], ["N", 0.5, 0.8333, 0.2436], ["N", 0.5, 0.3333, 0.2436], ["N", 0.6667, 0.6667, 0.2436], ["N", 0.8333, 1.0, 0.2436], ["N", 0.6667, 0.1667, 0.2436], ["N", 0.8333, 0.5, 0.2436], ["N", 0.0, 0.8333, 0.2436], ["N", 1.0, 0.3333, 0.2436], ["H", 0.3333, 1.0, 0.2661], ["H", 0.1667, 0.1667, 0.2661], ["H", 0.3333, 0.5, 0.2661], ["H", 0.5, 0.8333, 0.2661], ["H", 0.6667, 0.6667, 0.2661], ["H", 0.6667, 0.1667, 0.2661], ["H", 0.8333, 0.5, 0.2661], ["H", 0.0, 0.8333, 0.2661], ["H", 1.0, 0.3333, 0.2661], ["O", 0.3301, 0.1479, 0.9609], ["Sc", 0.3486, 0.4968, 0.9397], ["O", 0.7574, 0.4796, 0.7947], ["O", 0.3079, 0.6423, 0.6608], ["O", 0.3134, 0.1438, 0.6634], ["O", 0.9964, 0.6308, 0.824], ["O", 0.1478, 0.9923, 0.7094], ["O", 0.8084, 0.6666, 0.9587], ["O", 0.6954, 0.1731, 0.9115], ["O", 0.1781, 0.2589, 0.7792], ["O", 0.969, 0.9282, 0.7497], ["O", 0.6061, 0.9346, 0.8042], ["Ti", 0.9091, 0.6698, 0.7929], ["Sc", 0.1655, 0.6531, 0.9396], ["Ti", 0.7318, 0.8773, 0.8795], ["O", 0.2191, 0.5474, 0.9102], ["O", 0.1825, 0.826, 0.9607], ["O", 0.4878, 0.3186, 0.8023], ["Sc", 0.1331, 0.1577, 0.6875], ["Sc", 0.8495, 0.858, 0.9368], ["O", 0.0113, 0.9852, 0.8141], ["Sc", 0.9529, 0.3194, 0.7059], ["O", 0.5806, 0.5012, 0.8514], ["Ti", 0.1662, 0.6488, 0.6818], ["O", 0.6797, 0.351, 0.9606], ["O", 0.6157, 0.1166, 0.846], ["Sc", 0.5944, 0.5405, 0.8057], ["Ti", 0.0207, 0.2978, 0.7826], ["Sc", 0.808, 0.5146, 0.6818], ["O", 0.8748, 0.6422, 0.7512], ["Ti", 0.6832, 0.0054, 0.678], ["O", 0.132, 0.4747, 0.807], ["Sc", 0.7983, 0.2028, 0.8711], ["O", 0.309, 0.329, 0.7092], ["O", 0.2129, 0.0472, 0.9122], ["O", 0.6489, 0.2213, 0.768], ["O", 0.2599, 0.0717, 0.7709], ["O", 0.028, 0.0141, 0.9584], ["O", 0.8192, 0.3872, 0.7141], ["Ti", 0.5594, 0.1113, 0.7361], ["O", 0.4838, 0.6114, 0.9039], ["O", 0.51, 0.9948, 0.9566], ["O", 0.5389, 0.9886, 0.6585], ["O", 0.5835, 0.8922, 0.8988], ["Sc", 0.6246, 0.6543, 0.73], ["O", 0.8222, 0.4873, 0.9148], ["O", 0.3157, 0.7599, 0.7956], ["O", 0.6984, 0.8644, 0.6575], ["O", 0.1524, 0.4995, 0.7027], ["O", 0.203, 0.8271, 0.6577], ["Sc", 0.7104, 0.4291, 0.7474], ["Sc", 0.7479, 0.5302, 0.8769], ["O", 0.9989, 0.353, 0.8551], ["Sc", 0.3878, 0.7256, 0.8907], ["O", 0.7913, 0.6506, 0.6536], ["O", 0.2903, 0.812, 0.9107], ["Sc", 0.64, 0.2709, 0.8112], ["Ti", 0.8444, 0.3355, 0.934], ["O", 0.3137, 0.5024, 0.8568], ["O", 0.2836, 0.3322, 0.9046], ["O", 0.8252, 0.1675, 0.6625], ["Ti", 0.3247, 0.4878, 0.6892], ["Ti", 0.0358, 0.8033, 0.7317], ["O", 0.9644, 0.1333, 0.7131], ["Sc", 0.4864, 0.3246, 0.6891], ["O", 0.6918, 0.868, 0.9592], ["Ti", 0.0817, 0.0599, 0.7806], ["O", 0.6442, 0.3459, 0.6609], ["Sc", 0.794, 0.9229, 0.8154], ["Sc", 0.4924, 0.799, 0.7724], ["O", 0.9569, 0.3176, 0.9089], ["Sc", 0.3294, 0.9757, 0.9349], ["Ti", 0.1962, 0.1536, 0.9381], ["O", 0.9976, 0.5339, 0.6611], ["O", 0.6859, 0.0573, 0.7192], ["Ti", 0.446, 0.4687, 0.88], ["O", 0.6589, 0.7858, 0.8463], ["O", 0.1, 0.8001, 0.7742], ["O", 0.8283, 0.0408, 0.8556], ["O", 0.6774, 0.829, 0.7602], ["O", 0.8107, 0.177, 0.9598], ["O", 0.5177, 0.4954, 0.9598], ["Ti", 0.306, 0.6102, 0.8205], ["O", 0.906, 0.0903, 0.7774], ["O", 0.7817, 0.3897, 0.852], ["Ti", 0.2899, 0.9185, 0.7816], ["O", 0.1572, 0.3226, 0.6627], ["O", 0.4531, 0.4744, 0.6623], ["O", 0.5798, 0.4398, 0.9046], ["O", 0.4419, 0.6204, 0.7153], ["O", 0.1994, 0.3201, 0.9598], ["O", 0.0093, 0.0014, 0.658], ["Ti", 0.2705, 0.9664, 0.6877], ["Ti", 0.6779, 0.4919, 0.9407], ["O", 0.4358, 0.9458, 0.7557], ["O", 0.5097, 0.2657, 0.7326], ["O", 0.7628, 0.8492, 0.7098], ["O", 0.7902, 0.7268, 0.8051], ["O", 0.3902, 0.0168, 0.8139], ["O", 0.9909, 0.4845, 0.9594], ["O", 0.9361, 0.7238, 0.6995], ["O", 0.005, 0.353, 0.749], ["O", 0.6556, 0.5101, 0.7078], ["O", 0.8645, 0.3003, 0.8033], ["Sc", 0.1375, 0.3799, 0.8858], ["O", 0.4391, 0.0564, 0.7029], ["Ti", 0.4916, 0.9474, 0.8311], ["Ti", 0.9502, 0.446, 0.8285], ["Ti", 0.838, 0.985, 0.7392], ["O", 0.5579, 0.5035, 0.7613], ["O", 0.1904, 0.7829, 0.7126], ["O", 0.8317, 0.0098, 0.915], ["Ti", 0.681, 0.017, 0.9332], ["Sc", 0.3846, 0.2931, 0.7646], ["O", 0.445, 0.6165, 0.7993], ["Sc", 0.8559, 0.8264, 0.6748], ["O", 0.3179, 0.64, 0.9617], ["O", 0.7966, 0.7587, 0.8967], ["O", 0.3763, 0.7706, 0.8489]]}, "definitions": "The barrier for holes is the channel's valence edge less the insulator's, and that for electrons is the insulator's conduction edge less the channel's. By our own rule, the glass's valence edge passes over one filled level for every 20 anions, which in oxides usually puts it 0.2 to 0.7 eV under the highest, and with nitrogen can put it further. Its conduction edge passes over up to as many empty levels that are spread over fewer than ten atoms.", "run_times": ["r²SCAN and HSE06 on the channel's crystal (4 atoms): 11 s on 16 vCPUs (Intel Xeon).", "melt, quench and vibrations of the glass with PET-MAD, 6 runs (110 atoms): 2,311 to 3,301 s each on 4 vCPUs (AMD EPYC).", "r²SCAN relaxation of the glass in the DFT code, 6 runs (110 atoms): 186 to 826 s each on 16 vCPUs (AMD EPYC, Intel Xeon).", "levels of the glass in the DFT code, once with HSE06 and twice with dielectric-dependent PBE0, 6 runs (110 atoms): 238 to 871 s each on 16 vCPUs (AMD EPYC, Intel Xeon).", "melt and quench of the insulator on the channel with PET-MAD, 10 runs (287 atoms): 750 to 1,687 s each on 16 vCPUs (AMD EPYC, Intel Xeon).", "r²SCAN relaxation of the stack in the DFT code, 10 runs (377 atoms): 358 to 1,179 s each on 16 vCPUs (AMD EPYC, Intel Xeon)."]}